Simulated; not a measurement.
{"material": "amorphous Al₆₇La₃₃ oxide", "nominal_atomic_percent": {"Al": 26.8, "La": 13.2, "O": 60.0}, "how_its_cells_were_made": "The learned potential PET-MAD-S 1.6 cooled 6 melts of about 100 atoms (starting temperature 3400 to 3700 K) at 74 to 81 K/ps, with its pressure corrected to DFT's, to 45% of their starting temperature, and then to 300 K in a few ps. VASP, in r²SCAN+rVV10 without spin, then relaxed each glass's atoms and volume at 0 K. Springs kept the hot anions from pairing. So fast a quench leaves more disorder than a real glass has, and the composition may really crystallise or unmix.", "cell": "Number 3 of 6. One cell's values scatter about the glass's.", "atoms_in_the_cell": {"Al": 27, "La": 13, "O": 60}, "structure": {"method": "A learned potential's quench, last relaxed in r²SCAN+rVV10 by our DFT code.", "cubic_cell_side_angstrom": 10.896, "positions_angstrom": {"Al": [[3.04, 2.69, 1.81], [5.31, 0.98, 7.99], [8.94, 8.22, 6.89], [8.25, 0.31, 8.53], [1.33, 0.45, 1.84], [8.77, 7.93, 0.34], [10.18, 1.55, 4.24], [1.53, 3.98, 6.76], [6.67, 8.78, 2.15], [4.92, 0.32, 2.29], [4.99, 3.93, 3.5], [0.65, 9.56, 0.04], [2.48, 0.93, 7.32], [4.32, 4.84, 0.61], [7.85, 3.33, 4.11], [10.56, 10.88, 6.83], [4.68, 6.87, 2.54], [9.16, 2.92, 6.91], [4.07, 1.59, 5.0], [5.94, 9.04, 7.76], [0.77, 8.34, 5.93], [5.78, 2.22, 0.01], [1.97, 4.47, 10.01], [7.44, 3.15, 8.96], [0.15, 3.41, 2.28], [0.26, 1.46, 9.63], [3.6, 5.95, 5.31]], "La": [[9.98, 9.02, 3.32], [7.27, 10.83, 5.13], [10.48, 5.37, 4.71], [8.55, 1.01, 1.21], [1.52, 6.7, 1.51], [4.0, 9.53, 10.82], [2.63, 7.22, 8.42], [4.56, 4.06, 7.58], [3.69, 9.34, 4.75], [6.29, 6.57, 9.6], [8.23, 4.99, 1.38], [6.98, 6.31, 5.42], [10.18, 5.61, 8.58]], "O": [[5.19, 1.77, 6.39], [4.39, 6.36, 6.87], [3.74, 0.3, 8.37], [2.09, 5.08, 5.5], [7.79, 1.79, 7.7], [4.51, 2.99, 0.86], [0.85, 0.42, 0.07], [5.93, 0.7, 0.89], [9.42, 0.91, 9.71], [5.55, 2.28, 9.15], [0.51, 7.51, 4.39], [3.82, 5.06, 9.76], [9.1, 10.09, 7.47], [7.42, 2.79, 10.74], [1.96, 8.79, 10.09], [9.55, 2.99, 1.48], [2.61, 2.65, 6.96], [7.71, 10.03, 2.82], [3.7, 2.71, 3.6], [6.3, 7.31, 3.09], [8.44, 8.74, 5.23], [2.51, 4.36, 0.92], [1.83, 4.98, 8.17], [9.26, 7.32, 1.91], [10.7, 3.92, 6.66], [8.32, 5.03, 3.7], [0.83, 0.63, 8.02], [9.87, 9.21, 10.89], [6.49, 3.22, 3.05], [3.23, 0.67, 1.79], [8.65, 6.47, 10.23], [3.91, 7.23, 0.96], [3.63, 7.11, 3.97], [6.52, 10.6, 8.46], [8.46, 1.66, 3.8], [5.54, 9.43, 6.11], [9.1, 3.64, 8.59], [1.02, 6.01, 10.29], [10.73, 7.89, 7.35], [4.97, 9.44, 2.22], [2.44, 8.3, 6.38], [4.41, 5.14, 2.43], [6.08, 5.26, 0.49], [8.95, 6.37, 6.45], [9.89, 1.4, 6.02], [8.01, 3.64, 5.79], [2.83, 0.48, 5.6], [0.27, 9.96, 5.51], [4.79, 8.4, 8.94], [10.72, 0.45, 2.95], [7.06, 8.45, 0.46], [1.38, 2.25, 1.92], [0.16, 5.14, 2.35], [6.62, 4.62, 8.36], [7.33, 7.96, 7.73], [1.27, 9.45, 1.76], [10.84, 3.1, 4.0], [5.12, 0.5, 4.02], [4.98, 4.76, 5.04], [1.02, 3.0, 9.76]]}}, "density": {"method": "The volume that VASP's r²SCAN+rVV10 gave after the learned potential's quench.", "known_error": "It was 4% from the measured density (root mean square) in 45 oxide glasses and dense films.", "g_per_cm3": 4.49}, "thermal_conductivity": {"method": "Calculated by the harmonic theory of Allen and Feldman, in r²SCAN+rVV10 without spin, by our plane-wave PAW DFT code. That relaxed the cell's atoms again at its volume, to 0.003 eV/Å, and found its force constants by perturbation theory, at 500 eV and Γ. They were interpolated to 4×4×4 wavevectors, with the long-ranged forces of the Born charges. A mode's diffusivity sums its couplings to the others by the heat flux, and we gave that sum's delta function a Gaussian's standard deviation of 1.2 meV, which is four spacings of the lower half of the modes. The modes have Bose–Einstein statistics, and the structure is frozen at every temperature. Anharmonicity, the long free paths of sound waves, any electrons' heat and a film's interfaces are left out.", "known_error": "It usually reads low, and it failed its check on films. For about 55 bulk oxide glasses at room temperature, it gave a median 0.8 of the measured value, and 0.65 to 1.1 for eight in ten. About a quarter of those were measured as diffusivities, which we multiplied by our own heat capacities. For 19 oxide and nitride films the median was 0.8 too, but that range was 0.5 to 1.6, and it predicted the changes between one laboratory's films no better than assuming none. In–Zn and In–Ga–Zn oxides read 0.45 to 0.75, and no oxide of Hf or Zr could be checked. Other temperatures are nearly unchecked, and the cold values can be much lower still, as Si₃N₄'s was at 100 K.", "cautions": ["Some of these results are doubtful; see the notes after them."], "at_300_k_w_per_m_k": 0.92, "along_x_y_and_z_at_300_k_w_per_m_k": [0.991, 0.89, 0.879], "by_temperature_w_per_m_k": {"100 K": 0.425, "150 K": 0.608, "200 K": 0.746, "250 K": 0.847, "300 K": 0.92, "400 K": 1.01, "500 K": 1.07, "600 K": 1.1}, "notes_on_the_results": {"cautions": ["In this cell, some interpolated modes away from Γ are imaginary, and are left out."]}}, "dielectric_response": {"method": "Perturbation theory in r²SCAN+rVV10 by our DFT code, on a shifted 2×2×2 mesh, with the ions' part from the harmonic modes at Γ. One soft mode can dominate that part in a cell.", "known_error": "These weren't themselves checked against measurements. In 356 oxide cells both constants were a median 2% above those of a method in VASP, whose static constant erred by about 25% against measured oxides. That one was 1.6 to 1.8 times too high for five of nine films with much La or Zr, and only 0.4 to 0.6 of the four highest measured constants, those of Nb₂O₅, SrTa₂O₆, LaLuO₃ and a bismuth borate.", "electronic_dielectric_constant": 3.35, "static_dielectric_constant": 17.1, "mean_born_charges_e": {"Al": 2.71, "La": 3.97, "O": -2.08}}, "run_times": ["r²SCAN+rVV10 relaxation, perturbation theory with a field and Allen–Feldman sums in our DFT code (100 atoms): 488 s on 16 vCPUs (AMD EPYC)."]}